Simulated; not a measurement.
{"material": "amorphous SiO₂/largely crystalline HfO₂ with an oxide layer of 50% Ce and 50% In", "family": "dipole layers between amorphous silica and largely crystalline hafnia", "design": {"dopant": "Ce", "codopant": "In", "share": 50}, "added_cations_1e14_per_cm2": {"Ce": 3.63, "In": 3.63}, "method": "Learned potentials made this structure. NEP89 quenched the two films, and PET-MAD relaxed them, and then, with every mass set to 25 u, melted the middle of the stack at 5000 K, held it at 3200 K for 4.5 ps, cooled it to 1400 K in 9 ps and then to 100 K, and relaxed it. r²SCAN at 500 eV (PAW, Γ point, dipole correction) then relaxed it for up to 12 steps, towards 0.12 eV/Å. Atoms tagged 0 stayed where the potentials put them, and those tagged 2 moved as one body. The undoped stacks' and crystalline oxides' values were calculated beforehand in the DFT code, with the same PAW files. A threshold shift is the vacuum step of a blank, which is the same stack with a layer of HfO₂, less this stack's.", "check_against_measurements": "This method missed its check: for six elements, differences between mean shifts were 0.32 V off, where 0.25 was allowed and predicting no change gives 0.44. That supports a large change's direction, and not its size. The other quantities are unchecked. No measured shift was compared for Ce. No measured shift was compared for In.", "limits": "There is no silicon channel, gate metal or fixed charge, and the layer was put at the interface by hand. The potentials have no explicit long-range electrostatics. PET-MAD's energies favour large dipoles more than r²SCAN's do, so it probably exaggerates differences between layers. The slab's free faces can set its gap. The melt's height is fixed by an assumed volume for each oxide, which the added thickness mostly repeats.", "note": "This is one small glass. Its step scatters from glass to glass by 0.6 to 1.2 V, depending on the layer, so only the mean of many is a prediction. A state's shares are as the DFT code divides it among the atoms, and another division would give other shares.", "zero_of_the_shifts": "The blank only adds HfO₂ to HfO₂, which should shift nothing, yet its vacuum step lies 0.26 ± 0.05 V from that of the stack with no layer, for an unknown cause. So the zero of these shifts is unsure by about that much, and those from the blank were mostly more negative than the measured ones.", "threshold_shift_of_all_cells_V": {"mean": -0.339, "standard_error": 0.061, "cells": 121, "mean_from_the_stack_with_no_layer": -0.083}, "r2SCAN": {"vacuum_step_hafnia_less_silica_eV": -0.096, "slab_gap_eV": 0.414, "highest_filled_state_shares": {"Si": 0.0, "O": 0.94, "Hf": 0.06, "In": 0.0, "Ce": 0.0}, "lowest_empty_state_shares": {"Si": 0.0, "O": 0.04, "Hf": 0.0, "In": 0.0, "Ce": 0.96}, "threshold_shift_V": -1.065, "largest_force_left_eV_per_angstrom": 0.081, "dopants": {"Ce": {"effective_coordination_number": 4.82, "oxygen_bond_angstrom": 2.22, "share_of_its_oxygens_on_Si": 0.48, "share_of_its_oxygens_on_Hf": 0.48}, "In": {"effective_coordination_number": 4.63, "oxygen_bond_angstrom": 2.121, "share_of_its_oxygens_on_Si": 0.47, "share_of_its_oxygens_on_Hf": 0.53}}, "Si_O_Si_bridges": 39, "oxygens_on_one_Si": 18, "O_O_bonds": 0}, "structure_from_the_learned_potentials": {"cell_angstrom": [10.5, 10.5, 30.0], "elements": "Si Si O O Si O Si O Si Si O O O O O O Si O O Si O O Si O O O O O Si O O O O Si O O Si Si O O Si O Si Si O O Si Si O O O O O O Si O O O O O O O Si O O Si O Si Si O O Si O O O O O O Hf O Hf O O O Hf O O O O O O O Hf O O Hf O O O Hf O Hf Hf Hf Hf O Hf O Hf Hf O Hf O O O O O Hf O O Hf Hf O O Hf Hf O O O O O O O O O Hf Hf O O O Hf O Hf Hf In Ce O O Ce O O O In O O In O Ce O Ce In O O O O O", "tags": "0101000011100001110111100100111111100110000111000101011000111001111011102221111221112111112212221111212212212112212121122121211112111222112111121111111111111111111111", "positions_angstrom": [[4.026, 0.804, 6.39], [6.738, 3.28, 18.565], [7.85, 9.579, 5.544], [6.645, 7.334, 10.227], [6.425, 9.243, 6.301], [7.815, 1.216, 8.757], [9.622, 6.257, 6.219], [5.628, 2.714, 9.037], [3.577, 8.674, 9.752], [2.621, 2.495, 11.055], [1.21, 5.939, 11.82], [0.784, 2.546, 5.699], [5.471, 4.987, 5.75], [0.204, 5.222, 5.518], [9.85, 6.064, 7.838], [4.451, 7.661, 8.746], [6.867, 2.006, 9.9], [2.259, 9.534, 9.298], [6.724, 6.075, 7.811], [5.765, 6.72, 9.053], [10.421, 4.454, 10.015], [3.525, 3.663, 10.405], [0.432, 4.532, 11.588], [9.876, 7.841, 5.872], [8.093, 5.905, 5.709], [4.595, 9.771, 10.342], [2.8, 4.302, 5.638], [1.184, 4.244, 7.711], [3.392, 5.82, 14.509], [6.172, 1.071, 11.086], [1.42, 6.458, 9.296], [1.932, 1.71, 9.81], [5.825, 4.523, 19.033], [4.655, 3.97, 9.316], [5.432, 5.281, 9.876], [3.598, 0.368, 7.923], [8.024, 10.09, 8.667], [1.478, 7.162, 10.775], [9.08, 6.943, 10.899], [4.524, 2.376, 6.234], [1.084, 0.961, 6.002], [5.212, 10.276, 5.917], [9.383, 9.387, 6.113], [9.387, 8.523, 11.112], [7.828, 4.001, 17.565], [7.273, 10.198, 14.025], [1.238, 4.073, 6.1], [2.177, 0.593, 8.712], [4.113, 4.438, 7.891], [6.732, 3.978, 13.107], [6.049, 7.687, 5.903], [3.003, 7.696, 10.926], [2.629, 0.649, 5.521], [8.51, 9.497, 10.118], [5.604, 4.185, 14.297], [6.734, 9.429, 7.904], [9.28, 9.691, 7.719], [1.032, 0.646, 7.59], [7.969, 1.188, 16.825], [1.426, 3.244, 11.872], [9.44, 1.088, 13.45], [10.432, 10.447, 5.42], [4.257, 4.004, 6.333], [4.811, 9.878, 12.909], [7.759, 3.067, 10.741], [8.908, 10.108, 13.851], [0.505, 8.456, 10.941], [0.467, 5.274, 8.731], [4.796, 0.299, 11.572], [4.131, 7.276, 14.372], [9.392, 9.599, 15.32], [6.55, 6.152, 6.216], [5.594, 9.848, 23.768], [8.06, 8.428, 22.425], [3.045, 9.971, 23.881], [2.518, 0.889, 15.326], [5.183, 2.895, 15.136], [0.364, 1.166, 21.878], [6.778, 10.228, 16.106], [0.068, 9.999, 23.924], [9.896, 1.425, 23.571], [5.48, 8.434, 21.638], [0.203, 8.153, 21.806], [1.507, 3.173, 16.297], [9.663, 4.762, 23.438], [1.702, 9.79, 20.246], [1.325, 9.606, 17.73], [6.682, 6.836, 17.847], [2.595, 4.711, 18.571], [0.397, 4.877, 21.793], [3.156, 6.629, 23.809], [8.084, 4.577, 22.254], [8.102, 0.579, 18.872], [0.66, 3.088, 23.717], [8.529, 6.454, 23.899], [6.816, 10.033, 22.198], [6.6, 10.352, 20.212], [2.894, 1.367, 18.641], [1.163, 2.95, 20.221], [4.636, 1.222, 19.839], [5.624, 1.372, 21.962], [5.276, 6.866, 16.487], [4.299, 8.311, 23.319], [1.989, 3.084, 22.192], [0.15, 8.438, 16.567], [2.812, 8.338, 21.905], [1.701, 10.034, 22.275], [10.038, 1.542, 18.272], [4.351, 1.125, 23.572], [8.59, 6.03, 17.874], [1.71, 6.654, 20.13], [9.721, 8.104, 23.476], [0.469, 6.514, 23.78], [1.441, 7.042, 17.458], [2.89, 4.876, 21.964], [5.385, 5.26, 21.715], [5.877, 1.815, 24.58], [4.182, 4.927, 19.972], [10.429, 4.668, 17.726], [8.747, 3.034, 24.28], [7.025, 6.403, 22.381], [0.73, 4.897, 19.651], [8.135, 0.944, 22.85], [9.486, 5.931, 19.696], [4.419, 5.012, 23.473], [5.867, 8.34, 19.479], [6.938, 9.531, 17.976], [6.28, 5.37, 15.255], [1.461, 8.569, 15.002], [3.576, 3.089, 23.642], [7.352, 7.248, 20.411], [3.995, 2.997, 20.498], [9.11, 9.036, 12.629], [5.648, 6.841, 23.755], [2.829, 1.22, 22.05], [1.783, 6.538, 22.21], [1.74, 5.177, 16.71], [4.31, 6.985, 19.397], [6.108, 4.367, 24.259], [6.276, 8.294, 15.491], [1.053, 0.999, 19.434], [9.318, 7.977, 18.066], [2.628, 8.325, 18.884], [6.937, 2.882, 23.34], [8.396, 2.704, 12.876], [9.75, 2.695, 16.493], [4.212, 9.67, 19.432], [7.298, 6.744, 13.014], [3.621, 2.146, 16.51], [9.458, 10.151, 19.942], [3.588, 1.408, 11.787], [7.576, 2.384, 19.633], [8.283, 5.613, 14.518], [4.249, 4.8, 13.572], [3.795, 5.393, 16.128], [9.345, 8.076, 20.144], [1.818, 5.65, 14.682], [3.243, 9.44, 15.221], [8.895, 3.636, 14.822], [7.581, 5.556, 11.19], [6.137, 8.384, 13.414], [5.553, 2.104, 18.21], [9.325, 6.512, 16.001], [4.908, 0.278, 16.113], [3.905, 8.216, 17.122], [9.532, 4.498, 12.42]]}, "structure_after_r2SCAN": {"cell_angstrom": [10.5, 10.5, 30.0], "elements": "Si Si O O Si O Si O Si Si O O O O O O Si O O Si O O Si O O O O O Si O O O O Si O O Si Si O O Si O Si Si O O Si Si O O O O O O Si O O O O O O O Si O O Si O Si Si O O Si O O O O O O Hf O Hf O O O Hf O O O O O O O Hf O O Hf O O O Hf O Hf Hf Hf Hf O Hf O Hf Hf O Hf O O O O O Hf O O Hf Hf O O Hf Hf O O O O O O O O O Hf Hf O O O Hf O Hf Hf In Ce O O Ce O O O In O O In O Ce O Ce In O O O O O", "tags": "0101000011100001110111100100111111100110000111000101011000111001111011102221111221112111112212221111212212212112212121122121211112111222112111121111111111111111111111", "positions_angstrom": [[4.026, 0.804, 6.39], [6.832, 3.376, 18.419], [7.85, 9.579, 5.544], [6.641, 7.351, 10.22], [6.425, 9.243, 6.301], [7.815, 1.216, 8.757], [9.622, 6.257, 6.219], [5.628, 2.714, 9.037], [3.595, 8.688, 9.742], [2.624, 2.509, 11.041], [1.228, 5.944, 11.787], [0.784, 2.546, 5.699], [5.471, 4.987, 5.75], [0.204, 5.222, 5.518], [9.85, 6.064, 7.838], [4.458, 7.671, 8.726], [6.875, 2.015, 9.887], [2.268, 9.539, 9.297], [6.724, 6.075, 7.811], [5.764, 6.727, 9.05], [10.453, 4.432, 10.003], [3.512, 3.686, 10.384], [0.454, 4.538, 11.574], [9.876, 7.841, 5.872], [8.093, 5.905, 5.709], [4.613, 9.79, 10.318], [2.8, 4.302, 5.638], [1.184, 4.244, 7.711], [3.454, 5.889, 14.391], [6.191, 1.089, 11.076], [1.437, 6.454, 9.272], [1.936, 1.719, 9.798], [5.894, 4.608, 18.865], [4.66, 3.974, 9.314], [5.441, 5.286, 9.865], [3.598, 0.368, 7.923], [8.024, 10.09, 8.667], [1.501, 7.163, 10.747], [9.107, 6.943, 10.804], [4.524, 2.376, 6.234], [1.084, 0.961, 6.002], [5.212, 10.276, 5.917], [9.383, 9.387, 6.113], [9.412, 8.517, 11.076], [7.906, 4.118, 17.414], [7.288, 10.247, 13.906], [1.238, 4.073, 6.1], [2.177, 0.593, 8.712], [4.113, 4.438, 7.891], [6.744, 4.023, 12.991], [6.049, 7.687, 5.903], [3.026, 7.698, 10.908], [2.629, 0.649, 5.521], [8.514, 9.503, 10.112], [5.645, 4.235, 14.206], [6.734, 9.429, 7.904], [9.28, 9.691, 7.719], [1.032, 0.646, 7.59], [8.026, 1.287, 16.686], [1.438, 3.251, 11.874], [9.471, 1.087, 13.285], [10.432, 10.447, 5.42], [4.257, 4.004, 6.333], [4.809, 9.907, 12.881], [7.776, 3.088, 10.689], [8.923, 10.134, 13.758], [0.529, 8.456, 10.906], [0.467, 5.274, 8.731], [4.81, 0.323, 11.55], [4.211, 7.334, 14.232], [9.395, 9.666, 15.238], [6.55, 6.152, 6.216], [5.728, 9.981, 23.632], [8.194, 8.562, 22.29], [3.179, 10.104, 23.746], [2.533, 0.957, 15.228], [5.263, 2.943, 15.045], [0.496, 1.292, 21.73], [6.806, 10.32, 15.998], [0.202, 10.132, 23.789], [10.03, 1.558, 23.436], [5.612, 8.568, 21.501], [0.335, 8.288, 21.677], [1.57, 3.274, 16.186], [9.797, 4.895, 23.303], [1.794, 9.913, 20.112], [1.422, 9.68, 17.574], [6.768, 6.937, 17.741], [2.687, 4.837, 18.44], [0.536, 5.014, 21.662], [3.29, 6.762, 23.673], [8.218, 4.71, 22.119], [8.172, 0.688, 18.734], [0.794, 3.221, 23.582], [8.663, 6.588, 23.764], [6.95, 10.166, 22.063], [6.689, 10.499, 20.076], [2.967, 1.464, 18.544], [1.254, 3.082, 20.091], [4.72, 1.319, 19.738], [5.758, 1.506, 21.827], [5.329, 6.927, 16.423], [4.433, 8.444, 23.184], [2.123, 3.217, 22.057], [0.216, 8.53, 16.462], [2.946, 8.471, 21.77], [1.835, 10.168, 22.139], [10.125, 1.611, 18.125], [4.485, 1.258, 23.437], [8.671, 6.154, 17.798], [1.832, 6.796, 19.995], [9.855, 8.237, 23.341], [0.603, 6.647, 23.645], [1.472, 7.117, 17.342], [3.024, 5.009, 21.829], [5.521, 5.377, 21.572], [6.011, 1.948, 24.444], [4.287, 5.04, 19.853], [10.498, 4.748, 17.626], [8.881, 3.167, 24.145], [7.159, 6.536, 22.246], [0.833, 5.026, 19.527], [8.269, 1.078, 22.715], [9.607, 6.072, 19.588], [4.553, 5.145, 23.338], [5.971, 8.452, 19.361], [7.009, 9.635, 17.853], [6.32, 5.434, 15.149], [1.479, 8.638, 14.858], [3.709, 3.222, 23.507], [7.468, 7.364, 20.27], [4.076, 3.114, 20.37], [9.146, 8.999, 12.596], [5.782, 6.974, 23.62], [2.963, 1.353, 21.915], [1.916, 6.672, 22.075], [1.801, 5.281, 16.596], [4.426, 7.085, 19.231], [6.241, 4.5, 24.124], [6.325, 8.359, 15.421], [1.106, 1.132, 19.362], [9.378, 8.108, 17.956], [2.715, 8.437, 18.764], [7.07, 3.015, 23.205], [8.399, 2.72, 12.821], [9.804, 2.811, 16.421], [4.303, 9.766, 19.306], [7.344, 6.773, 12.947], [3.63, 2.202, 16.408], [9.547, 10.297, 19.825], [3.608, 1.435, 11.756], [7.731, 2.527, 19.473], [8.334, 5.666, 14.478], [4.29, 4.838, 13.47], [3.85, 5.466, 16.003], [9.456, 8.22, 20.036], [1.879, 5.732, 14.56], [3.263, 9.493, 15.093], [8.881, 3.661, 14.721], [7.599, 5.566, 11.174], [6.126, 8.386, 13.365], [5.671, 2.171, 18.114], [9.412, 6.586, 15.915], [4.927, 0.336, 16.024], [3.943, 8.28, 16.971], [9.542, 4.523, 12.372]]}, "run_times": ["melt and quench of 2 cells with the learned potential PET-MAD, 64 runs (166 atoms): 2,064 to 6,425 s each on 4 vCPUs (AMD EPYC, Intel Xeon).", "r²SCAN relaxation, 127 runs (166 atoms): 439 to 4,465 s each on 16 vCPUs (AMD EPYC, Intel Xeon).", "HSE06 single point, 4 runs (166 atoms): 802 to 1,595 s each on 16 vCPUs (AMD EPYC, Intel Xeon).", "r²SCAN relaxation, with no result as it passed its time limit: 21,604 s on 16 vCPUs (AMD EPYC)."]}